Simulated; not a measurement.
{"formula": "Ba5Au2O8", "space_group": "I4/mmm", "property": "lattice thermal conductivity", "of": {"temperature_K": 600}, "method": {"name": "the phonons' Boltzmann equation with three-phonon, four-phonon and isotope scattering, and wave-like tunnelling between branches, on forces from r²SCAN", "program": "The DFT code, phono3py 4.13 and FourPhonon 1.3, with our own scripts for the force constants", "known_error": "In our test of r²SCAN near 300 K on 7 crystals with such strongly damped phonons, it was typically a factor of 1.4 from the measured value, and mostly too low."}, "notes": ["The crystal is taken as perfectly ordered, and any mixing of its elements on one kind of site, as in a solid solution, would usually lower the conductivity, and greatly if their masses differ widely.", "The conductivity is a mean over directions, for the perfect lattice as it is at 0 K, whether or not that survives to this temperature.", "The force constants were fitted to the forces in 70 randomly displaced supercells, with Born charges found by perturbation theory with r²SCAN.", "The strongest bonds set the cubic forces' share, which says little of a loosely held atom.", "The carriers' medians are weighted by the heat that each mode carries, and that of the free path needn't be the product of the other two. These medians follow whichever modes still carry the heat, so more scattering can raise them.", "Branches are counted from the lowest at each wavevector.", "The phonons' mesh has 686 wavevectors, and a listed mode's share of the heat is that of all its equivalent wavevectors together. The modes nearest Γ also stand for the longer waves that the mesh misses, so their shares, and those of the lowest frequencies, depend on the mesh. The four-phonon rates are sampled at random, so the lifetime and share of a mode that is scattered mostly that way can be far off.", "Tunnelling between branches is in the conductivity, and is left out of the shares of the heat and of the medians.", "An element's sites are numbered in the order in which the structure lists them.", "Wavevectors q are in the reciprocal axes of the conventional cell.", "The values leave out spin–orbit coupling.", "The remaining notes are on the crystal's structure and ground state.", "In our tests on compounds of Rh, Ir, Pd, Pt or Au with oxygen or a halogen, the gap in r²SCAN was typically 30 to 50% narrower than HSE06's, which may itself be too wide."], "caution": "Some of these results are doubtful; see the notes after them.", "structure": {"cell": {"a": 8.662, "c": 7.01}, "sites": [["Ba", "2a", 0, 0, 0], ["Ba", "8h", 0.2775, 0.2775, 0], ["Au", "4d", 0, 0.5, 0.25], ["O", "16n", 0, 0.2647, 0.2352]], "relaxed_in": "r²SCAN", "starting_structure": "a calculated one, made by putting other elements into a structure from the Materials Project or the Crystallography Open Database and relaxing it with the learned potential PET-OMat"}, "values": {"conductivity_W_per_m_K": 1.3, "conductivity_by_axis_W_per_m_K": {"a": 1.3, "b": 1.3, "c": 1.4}, "isotopically_pure_conductivity_W_per_m_K": 1.3, "conductivity_in_100_nm_grains_W_per_m_K": 1.2, "conductivity_by_axis_within_one_100_nm_grain_W_per_m_K": {"a": 1.2, "b": 1.2, "c": 1.3}, "frequency_below_which_heat_is_carried_in_100_nm_grains_cm-1": {"50%": 65, "90%": 376}, "percent_of_heat_by_the_lowest_three_branches_in_100_nm_grains": 44, "lattice_thermal_diffusivity_mm2_per_s": 0.59, "isochoric_heat_capacity_MJ_per_m3_K": 2.27, "heat_carriers": {"median_free_path_nm": 2.9, "median_speed_km_per_s": 2.0, "median_lifetime_ps": 1.7, "percent_of_heat_capacity_that_carries_half_the_heat": 1.9}, "frequency_below_which_heat_is_carried_cm-1": {"50%": 53, "90%": 355}, "percent_of_heat_by_frequency_cm-1": {"0 to 50": 49, "50 to 100": 21, "100 to 150": 10, "150 to 200": 2, "200 to 250": 2, "250 to 300": 3, "300 to 350": 2, "350 to 400": 3, "400 to 450": 0, "450 to 500": 3, "over 500": 4}, "percent_of_heat_by_branch": {"1": 14, "2": 20, "3": 17, "4": 3, "5": 3, "6": 3, "7 to 45": 39}, "modes_that_carry_the_most_heat": [{"branch": 2, "at": "q = (1/7, 0, 1/7)", "equivalent_wavevectors": 8, "frequency_cm-1": 22, "speed_km_per_s": 2.5, "lifetime_ps": 22, "percent_of_heat": 4.7}, {"branch": 3, "at": "q = (1/7, 0, 0)", "equivalent_wavevectors": 4, "frequency_cm-1": 23, "speed_km_per_s": 4.0, "lifetime_ps": 15, "percent_of_heat": 4.0}, {"branch": 2, "at": "q = (1/7, 0, 0)", "equivalent_wavevectors": 4, "frequency_cm-1": 16, "speed_km_per_s": 2.8, "lifetime_ps": 30, "percent_of_heat": 3.9}, {"branch": 2, "at": "q = (1/7, 1/7, 1/7)", "equivalent_wavevectors": 8, "frequency_cm-1": 29, "speed_km_per_s": 2.7, "lifetime_ps": 16, "percent_of_heat": 3.4}, {"branch": 3, "at": "q = (1/7, 1/7, 0)", "equivalent_wavevectors": 4, "frequency_cm-1": 37, "speed_km_per_s": 4.5, "lifetime_ps": 11, "percent_of_heat": 3.1}, {"branch": 1, "at": "q = (1/7, 0, 1/7)", "equivalent_wavevectors": 8, "frequency_cm-1": 21, "speed_km_per_s": 2.4, "lifetime_ps": 13, "percent_of_heat": 2.4}, {"branch": 3, "at": "q = (1/7, 0, 1/7)", "equivalent_wavevectors": 8, "frequency_cm-1": 35, "speed_km_per_s": 3.9, "lifetime_ps": 4.7, "percent_of_heat": 2.3}, {"branch": 3, "at": "q = (0, 0, 1/7)", "equivalent_wavevectors": 2, "frequency_cm-1": 31, "speed_km_per_s": 4.3, "lifetime_ps": 9.5, "percent_of_heat": 1.9}], "heat_capacity_weighted_anharmonic_linewidth_percent_of_frequency": 7.4, "cubic_forces_at_classical_thermal_displacements_percent_of_harmonic": 26, "four_phonon_percent_of_heat_carrying_phonons_scattering": 23, "tunnelling_percent_of_conductivity": 31}, "ground_state": {"method": "r²SCAN", "program": "dft", "energy_above_hull_meV_per_atom": 0, "magnetic_order": "none"}, "notes_on_the_results": {"notes": ["The conductivity would be 28% higher without four-phonon scattering, and unchanged in the relaxation-time approximation.", "Our own correction for the longest sound waves, which phono3py's mesh samples poorly, gives 8% of the conductivity.", "The grains' walls are taken to scatter every phonon. The conductivity in grains includes 0.41 W/(m K) of tunnelling, which was calculated again with the walls' scattering added to the modes' widths. The values by axis within one grain include tunnelling.", "Tunnelling isn't calculated again for the mean values without four-phonon scattering and with one isotope of each element, but is held at 0.41 W/(m K).", "By the fitted force constants, the lowest optical mode at Γ is 61 cm⁻¹, moving the atoms mostly along c, with 98% of its kinetic energy on Ba (98% on Ba2); and the lowest mode of the waves that double the cell, at q = (1/2, 1/2, 0), is 35 cm⁻¹, moving the atoms mostly perpendicular to c, with 45% of its kinetic energy on Ba (45% on Ba2), 43% on Au and 12% on O. Under 40 cm⁻¹ the fit can be off by tens of cm⁻¹, and can hide a weak instability. A mode can be low because its atoms are heavy, so these shares needn't show which atom is held most loosely.", "At 600 K its phonons are strongly damped. Heat then also shifts their frequencies, which is left out, and can change the value by a third or more.", "A separate calculation of its harmonic spectrum, by frozen waves, found no imaginary mode at its own wavevectors."]}, "run_times": {"this_property": ["Drawing of randomly displaced supercells: 2 s on 4 vCPUs (AMD EPYC).", "r²SCAN single point, 74 runs: from 8 s (45 atoms, 9 k-points) to 32 s (75 atoms, 12 k-points) on 16 vCPUs, summing to 22 min.", "r²SCAN DFPT permittivity and Born charges with their ground state (15 atoms, 4×4×4 k-mesh, further k-points of its own for the field's response): 19 s on 16 vCPUs (AMD EPYC).", "phono3py and FourPhonon, phonon Boltzmann transport with three-phonon scattering and randomly sampled four-phonon processes, after a fit of force constants to given forces (15 atoms, 686 three-phonon q-points): 8.3 min on 16 vCPUs (Intel Xeon).", "Together these used 8.1 vCPU-hours."]}}